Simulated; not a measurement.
{"formula": "Ti6GaSn2", "space_group": "P-62m", "property": "plasma frequency and Fermi velocity", "method": {"name": "r²SCAN", "program": "The DFT code and BoltzTraP2 26.3.1", "known_error": "In our tests on 28 metals, its plasma frequencies missed the measured ones by 13% in the median and were mostly too high, most of all in the magnets Fe and FeSn, at 1.7 and 2.6 times the measured."}, "notes": ["BoltzTraP2 interpolated the bands from 125 irreducible k-points. The sums over the Fermi surface are at 300 K, without spin–orbit coupling, averaged over magnetic domains. The plasma frequency is Drude's, unscreened. All electrons are taken to have one mean free path λ, which isn't calculated. Correlations that make electrons heavier are left out.", "These are the figures of the magnetic order that is given, and can change much with that order."], "caution": "The crystal's structure or ground state is in some doubt; see the notes after the results.", "values": {"plasma_frequency_eV": 1.63, "rms_fermi_velocity_1e5_m_per_s": 1.6, "resistivity_times_mean_free_path_1e-16_ohm_m2": 33.3, "lowest_plasma_frequency_eV": 1.35, "highest_plasma_frequency_eV": 2.07, "resistivity_times_mean_free_path_along_best_axis_1e-16_ohm_m2": 21.1, "resistivity_times_mean_free_path_along_worst_axis_1e-16_ohm_m2": 46.9}, "structure": {"cell": {"a": 7.272, "c": 3.578}, "sites": [["Ti", "3f", 0.3896, 0, 0], ["Ti", "3g", 0.7528, 0, 0.5], ["Ga", "1a", 0, 0, 0], ["Sn", "2d", "1/3", "2/3", 0.5]], "relaxed_in": "r²SCAN", "starting_structure": "a calculated one from the Alexandria database"}, "ground_state": {"method": "r²SCAN", "program": "dft", "energy_above_hull_meV_per_atom": 52, "magnetic_order": "antiferromagnetic"}, "notes_on_the_results": {"notes": ["The plasma frequency is 1.35 eV in the ab plane and 2.07 along c, with a root mean square of 1.63. On their own k-mesh, these sums have 0.72 states per eV and atom at the Fermi level.", "The resistivity times λ is 46.9 × 10⁻¹⁶ Ω m² in the ab plane and 21.1 along c, with a harmonic mean of 33.3.", "The remaining notes are on the crystal's structure and ground state.", "Only some starts reach its moments, and DFT often gives such a metal moments that the real one lacks, so this one's may not be real.", "In its magnetic order, a distortion strains the crystal by up to 0.3% and shifts atoms by up to 0.01 Å, which is averaged out in the structure that is given."]}, "run_times": {"this_property": ["r²SCAN single point with band energies, 3 runs (18 atoms, 512 k-points, spin-polarised): from 1.9 min (bands at 48 k-points) to 4.1 min (bands at 320 k-points) on 16 vCPUs (AMD EPYC), summing to 8.6 min.", "BoltzTraP2, band interpolation and Boltzmann transport, 2 runs (18 atoms): 5 s (16 bands, 48 irreducible k-points) and 5 s (18 bands, 125 irreducible k-points) on 4 vCPUs (AMD EPYC).", "Together these used 2.3 vCPU-hours."]}}